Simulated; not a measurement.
{"formula": "Ca3Mo2Si3O12", "space_group": "Ia-3d", "property": "electric field gradients and quadrupole couplings", "method": {"name": "r²SCAN+U (U = 2.7 eV on Mo)", "program": "dft", "known_error": "In our tests on 74 crystals, none a known magnet or with a U, 83 quadrupole couplings lay typically 10% from the measured ones, but small ones can be far off, and in four salts with nearly degenerate d orbitals Fe's Mössbauer splittings were mostly 1.6 to 3 times too large."}, "notes": ["The gradients are for atoms at rest. Vzz is the tensor's principal value of largest size. A coupling is the size of eQVzz/h, for the isotope's tabulated quadrupole moment Q (Stone, IAEA, INDC(NDS)-0833, 2021).", "The gradients are those of the magnetic state, whose order, uneven filling of the orbitals or slight distortion can give a site a gradient or an asymmetry that the structure's symmetry forbids. Where it makes a site's atoms differ, the largest is given. An NQR line leaves out the hyperfine field of that order, which would split it.", "The remaining notes are on the crystal's structure and ground state.", "The gap in r²SCAN+U may be too narrow, but a U on Mo or W can also open a gap in a crystal that is really a metal.", "r²SCAN+U can choose the wrong magnetic order, or give one to a crystal that really has none."], "structure": {"cell": {"a": 12.286}, "sites": [["Ca", "24c", 0.125, 0, 0.25], ["Mo", "16a", 0, 0, 0], ["Si", "24d", 0.375, 0, 0.25], ["O", "96h", 0.0409, 0.0517, 0.6598]], "relaxed_in": "r²SCAN+U (U = 2.7 eV on Mo)", "starting_structure": "a calculated one from the Alexandria database"}, "values": {"sites": {"Ca": {"Vzz_1e21_V_per_m2": -3.21, "asymmetry": 0.47, "isotope": "43Ca", "quadrupole_coupling_size_MHz": 3.17, "highest_NQR_line_MHz": 0.664}, "Mo": {"Vzz_1e21_V_per_m2": 2.48, "asymmetry": 0.0, "isotope": "95Mo", "quadrupole_coupling_size_MHz": 1.32, "highest_NQR_line_MHz": 0.396}, "Si": {"Vzz_1e21_V_per_m2": -1.6, "asymmetry": 0.0}, "O": {"Vzz_1e21_V_per_m2": 6.45, "asymmetry": 0.54, "Vzz_axis": "at 14° to its shortest bond (to Si)", "isotope": "17O", "quadrupole_coupling_size_MHz": 4.0, "highest_NQR_line_MHz": 1.14}}}, "ground_state": {"method": "r²SCAN+U", "program": "dft", "energy_above_hull_meV_per_atom": 0, "magnetic_order": "antiferromagnetic"}, "notes_on_the_results": {"notes": ["By Löwdin's projections, O's p orbital along the axis of Vzz holds 1.61 electrons, and the two across it 1.76 each on average. These counts move charge from anions to cations, so they compare only between sites with like neighbours, and to about 0.03 electron. In our tests an imbalance of under 0.2 electron followed the gradient poorly."]}, "run_times": {"this_property": ["r²SCAN+U single point with electric field gradients (80 atoms, 4×4×4 k-mesh, spin-polarised): 63 s on 16 vCPUs (AMD EPYC).", "r²SCAN+U single point (80 atoms, 4×4×4 k-mesh, spin-polarised): 96 s on 16 vCPUs (Intel Xeon).", "Together these used 42 vCPU-minutes."]}}